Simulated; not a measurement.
{"formula": "RbMgNpTe3", "space_group": "Cmcm", "property": "orbital make-up of the electronic states", "method": {"name": "r²SCAN+rVV10, with Löwdin's projections of the states", "program": "our DFT code", "known_error": "In our tests on 61 crystals, our DFT code and VASP agreed within 0.05 eV on a centre and 1 point on a share nine times in ten, but another choice of orbitals often changes a share by 10 to 60% of itself, and typically moves a centre by 0.1 eV, or by 0.3 for an early metal's d and 0.7 for a metal's p."}, "notes": ["Our DFT code projects the states on free atoms' orbitals, made orthogonal by Löwdin's method, and our own script averages over energy, so counts and shares are approximate.", "A shell's centre is the mean energy of the middle 80% of its filled states, over all its element's atoms, and its marks are the means around their 10% and 90% points. Its count includes its share of the bonds, so a formally empty shell has one too.", "Energies are from the valence-band top, and states are counted down to −12 eV, or −17 for Rb 4p, Np 6d, Te 5s and Te 5p. A shell may have gaps between its marks, so its centre is a mean and needn't be a level. Weight in a distant band can pull a mark far out, and the centre too.", "In reality the 5f states of Np are much changed by spin–orbit coupling and by correlation, which are left out, so their figures are only a rough guide.", "The shares of the highest filled and the lowest empty state are means over any states that are degenerate with them. Those within 0.3 eV can differ, since a flatter band nearby can outweigh that state.", "The rest of the states lies in shells that aren't named, such as most elements' outer s, or in no orbital, as between the atoms. Most metals' empty p shells aren't projected on, so their neighbours' counts and shares take in part of that weight.", "The d shell of Np is wide enough to take in part of the neighbours' states, so its weight in the filled states can be too high.", "These states are calculated without spin–orbit coupling, which would split Rb 4p and Te 5p, and could mix or swap the make-up of the band edges.", "The remaining notes are on the crystal's structure and ground state.", "A partly filled 5f shell has several states in r²SCAN, and a calculation can end in one that is up to 0.1 eV per atom above the lowest, with another gap and another ranking of the magnetic orders.", "The ground state's moments on neptunium are the spins alone, without the orbital moments that spin–orbit coupling brings. The real moments on neptunium, and their order, may be quite different, or they may vanish.", "The ground state's two gaps alone don't show whether spin–orbit coupling has inverted the bands.", "With moments on an open 5f shell, the gap in r²SCAN+rVV10 was typically one to two thirds of HSE06's in our tests, both without spin–orbit coupling, which may narrow them.", "With spin–orbit coupling a gap in r²SCAN+rVV10 is usually too narrow, unless the bands are inverted, so it needn't be nearer the real one than the gap without.", "r²SCAN+rVV10 can choose the wrong magnetic order, or give one to a crystal that really has none."], "caution": "The crystal's structure or ground state is in some doubt; see the notes after the results.", "structure": {"cell": {"a": 4.599, "b": 15.884, "c": 12.049}, "sites": [["Rb", "4c", 0, 0.2528, 0.25], ["Mg", "4c", 0, 0.5372, 0.25], ["Np", "4a", 0, 0, 0], ["Te", "4c", 0, 0.9324, 0.25], ["Te", "8f", 0, 0.3692, 0.5576]], "relaxed_in": "r²SCAN+rVV10", "starting_structure": "a calculated one from the Open Quantum Materials Database"}, "values": {"filled_shells": {"Rb 4p": {"electrons_per_atom": 6.0, "centre_eV": -11.8, "lower_mark_eV": -12.0, "upper_mark_eV": -11.4}, "Np 6d": {"electrons_per_atom": 2.0, "centre_eV": null, "lower_mark_eV": null, "upper_mark_eV": -1.8}, "Np 5f": {"electrons_per_atom": 4.2, "centre_eV": -0.83, "lower_mark_eV": -1.8, "upper_mark_eV": -0.5}, "Te 5s": {"electrons_per_atom": 1.8, "centre_eV": -10.86, "lower_mark_eV": -11.6, "upper_mark_eV": -9.7}, "Te 5p": {"electrons_per_atom": 4.8, "centre_eV": -2.45, "lower_mark_eV": -3.8, "upper_mark_eV": -1.4}}, "shares_within_0.3_eV_of_the_valence_band_top_percent": {"Np 5f": 63, "Te 5p": 32, "Np 6d": 3, "the rest": 2}, "shares_within_0.3_eV_of_the_conduction_band_bottom_percent": {"Np 5f": 81, "Np 6d": 12, "Te 5p": 2, "the rest": 5}, "shares_of_the_highest_filled_state_percent": {"Np 5f": 58, "Te 5p": 41, "the rest": 1}, "shares_of_the_lowest_empty_state_percent": {"Np 6d": 71, "Te 5p": 6, "Te 5s": 1, "the rest": 22}, "other_spins_edge_below_the_valence_band_top_eV": 1.05, "other_spins_edge_above_the_conduction_band_bottom_eV": 0.45, "top_and_bottom_have_opposite_spins": false}, "ground_state": {"method": "r²SCAN+rVV10", "program": "our DFT code", "energy_above_hull_meV_per_atom": 12, "magnetic_order": "ferromagnetic", "kind_of_order_is_decided_in_this_method": false}, "notes_on_the_results": {"notes": ["Part of Np 6d lies far down, among the s bands, which pull its lower mark down to −10.7 eV, and can pull its centre too, which comes out at −3.57 eV, so neither is given as a value.", "The highest energy at which Rb 4p holds most of the states is −11.66 eV, with no empty range between that and the next filled states.", "The remaining notes are on the crystal's structure and ground state.", "The magnetic order is undecided, since the lowest states are too close to rank with confidence.", "The gap depends on the order: in r²SCAN+rVV10 and on the same k-points, another state, with opposed spins and no net moment, has a gap that is 0.07 eV wider."]}, "run_times": {"this_property": ["Our DFT code, r²SCAN+rVV10 single point with density of states (12 atoms, 108 k-points, 845-point k-mesh for the density of states, spin-polarised): 3.2 min on 16 vCPUs (Intel Xeon)."]}}